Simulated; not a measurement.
{"material": "amorphous SiO₂/largely crystalline HfO₂ with an oxide layer of Ag", "family": "dipole layers between amorphous silica and largely crystalline hafnia", "design": {"dopant": "Ag", "codopant": null, "share": 50}, "added_cations_1e14_per_cm2": {"Ag": 7.26}, "method": "Learned potentials made this structure. NEP89 quenched the two films, and PET-MAD relaxed them, and then, with every mass set to 25 u, melted the middle of the stack at 5000 K, held it at 3200 K for 4.5 ps, cooled it to 1400 K in 9 ps and then to 100 K, and relaxed it. r²SCAN at 500 eV (PAW, Γ point, dipole correction) then relaxed it for up to 12 steps, towards 0.12 eV/Å. Atoms tagged 0 stayed where the potentials put them, and those tagged 2 moved as one body. The undoped stacks' and crystalline oxides' values were calculated beforehand in the DFT code, with the same PAW files. A threshold shift is the vacuum step of a blank, which is the same stack with a layer of HfO₂, less this stack's.", "check_against_measurements": "This method missed its check: for six elements, differences between mean shifts were 0.32 V off, where 0.25 was allowed and predicting no change gives 0.44. That supports a large change's direction, and not its size. The other quantities are unchecked. No measured shift was compared for Ag.", "limits": "There is no silicon channel, gate metal or fixed charge, and the layer was put at the interface by hand. The potentials have no explicit long-range electrostatics. PET-MAD's energies favour large dipoles more than r²SCAN's do, so it probably exaggerates differences between layers. The slab's free faces can set its gap. The melt's height is fixed by an assumed volume for each oxide, which the added thickness mostly repeats.", "note": "This is one small glass. Its step scatters from glass to glass by 0.6 to 1.2 V, depending on the layer, so only the mean of many is a prediction. A state's shares are as the DFT code divides it among the atoms, and another division would give other shares.", "zero_of_the_shifts": "The blank only adds HfO₂ to HfO₂, which should shift nothing, yet its vacuum step lies 0.26 ± 0.05 V from that of the stack with no layer, for an unknown cause. So the zero of these shifts is unsure by about that much, and those from the blank were mostly more negative than the measured ones.", "threshold_shift_of_all_cells_V": {"mean": -0.943, "standard_error": 0.082, "cells": 121, "mean_from_the_stack_with_no_layer": -0.669}, "r2SCAN": {"vacuum_step_hafnia_less_silica_eV": -0.517, "slab_gap_eV": 1.603, "highest_filled_state_shares": {"O": 0.46, "Si": 0.0, "Hf": 0.02, "Ag": 0.51}, "lowest_empty_state_shares": {"O": 0.35, "Si": 0.02, "Hf": 0.04, "Ag": 0.59}, "threshold_shift_V": -1.273, "largest_force_left_eV_per_angstrom": 0.081, "dopants": {"Ag": {"effective_coordination_number": 2.55, "oxygen_bond_angstrom": 2.237, "share_of_its_oxygens_on_Si": 0.5, "share_of_its_oxygens_on_Hf": 0.71}}, "Si_O_Si_bridges": 41, "oxygens_on_one_Si": 14, "O_O_bonds": 0}, "structure_from_the_learned_potentials": {"cell_angstrom": [10.5, 10.5, 29.0], "elements": "O O Si O Si O Si O O O O Si O Si O O Si O O O O O O Si O O O O Si O O O Si Si Si O O Si O O Si O Si O O Si Si O O Si O Si Si O Si Si O O O O O O O O O O O Si O O Si Si Hf O O Hf O Hf Hf O O O O O O Hf O Hf O O O O O Hf Hf O Hf Hf O O Hf Hf O O Hf Hf Hf O O Hf O Hf O O O O O O Hf Hf O O O Hf O Hf O O O O O O O O O O O O Hf O O O Hf Hf Ag Ag O O Ag Ag Ag Ag Ag O O Ag", "tags": "111000110001001010101111110011110111101001001100010100001011100110110101222222112212222211212222122111211211212111222212121211211121111121121121111111111111", "positions_angstrom": [[4.84, 2.985, 9.327], [5.93, 5.205, 10.342], [0.688, 6.096, 10.914], [10.055, 2.446, 9.182], [4.059, 4.326, 6.232], [10.076, 6.903, 8.023], [6.052, 5.658, 11.894], [8.619, 8.979, 12.194], [9.13, 8.247, 6.145], [6.52, 6.773, 7.986], [8.006, 0.011, 6.077], [5.016, 8.3, 11.668], [5.602, 4.932, 6.166], [1.937, 6.441, 5.924], [1.28, 7.291, 9.964], [5.473, 0.71, 6.814], [8.299, 6.112, 18.492], [7.048, 4.171, 8.218], [7.398, 6.547, 12.135], [9.766, 10.467, 7.93], [8.985, 0.384, 10.397], [5.664, 8.175, 10.2], [3.729, 9.289, 11.51], [3.707, 0.249, 12.269], [7.083, 2.896, 10.602], [9.932, 6.778, 11.697], [3.003, 5.303, 5.386], [2.064, 6.485, 7.549], [8.927, 0.064, 11.975], [5.975, 4.322, 12.817], [2.112, 3.174, 9.599], [9.579, 7.156, 18.259], [3.913, 1.186, 6.658], [8.519, 7.52, 11.465], [6.232, 3.803, 9.562], [5.857, 9.048, 12.854], [1.835, 5.555, 11.898], [9.46, 9.825, 6.44], [4.906, 1.293, 11.917], [7.665, 1.368, 8.271], [1.809, 9.397, 6.181], [8.161, 7.729, 9.895], [6.841, 5.403, 7.163], [6.835, 9.361, 8.19], [10.381, 0.34, 12.671], [0.574, 3.28, 10.101], [6.793, 7.977, 9.045], [0.389, 10.054, 5.656], [3.007, 0.001, 5.948], [5.183, 9.548, 14.28], [3.948, 2.685, 5.939], [3.375, 2.992, 8.634], [1.074, 7.456, 8.384], [0.328, 6.162, 5.619], [9.141, 1.09, 8.946], [9.542, 6.713, 6.497], [1.249, 2.148, 14.082], [3.537, 4.511, 7.712], [3.856, 10.451, 13.863], [9.038, 4.959, 17.495], [0.131, 4.828, 10.059], [3.166, 1.264, 8.104], [1.465, 8.93, 7.744], [0.45, 2.715, 11.622], [4.817, 6.733, 12.19], [2.218, 7.992, 5.419], [7.893, 1.076, 12.708], [8.118, 3.561, 17.133], [8.254, 5.712, 6.383], [2.313, 0.945, 11.918], [6.946, 0.243, 7.32], [0.983, 1.534, 12.605], [9.875, 8.853, 23.177], [2.871, 2.356, 21.608], [8.12, 4.76, 23.604], [8.124, 0.946, 22.089], [9.869, 2.358, 21.605], [4.622, 0.946, 22.092], [6.114, 8.092, 19.322], [8.021, 1.487, 20.008], [2.872, 7.604, 21.592], [1.123, 9.998, 23.609], [7.952, 8.726, 19.835], [8.126, 10.002, 23.61], [9.873, 5.076, 21.789], [6.374, 8.855, 23.181], [6.372, 10.33, 21.8], [1.125, 6.191, 22.072], [6.781, 6.486, 18.048], [1.758, 8.254, 14.821], [4.62, 10.001, 23.614], [9.869, 10.421, 18.766], [9.878, 7.604, 21.589], [2.874, 3.609, 23.19], [6.372, 3.612, 23.185], [8.121, 2.316, 23.561], [4.987, 5.197, 18.075], [9.871, 3.61, 23.187], [9.874, 10.33, 21.793], [1.69, 7.046, 17.453], [7.254, 10.493, 16.705], [0.696, 5.524, 18.305], [4.624, 2.314, 23.565], [4.675, 3.681, 19.452], [6.161, 2.252, 19.43], [1.123, 0.945, 22.087], [2.673, 3.102, 19.514], [1.066, 6.416, 19.985], [1.123, 7.555, 23.548], [9.895, 8.633, 19.652], [1.123, 4.754, 23.605], [3.045, 8.14, 16.302], [8.25, 5.805, 20.03], [4.203, 7.094, 17.66], [6.373, 5.077, 21.784], [8.126, 7.562, 23.543], [6.368, 2.357, 21.605], [2.875, 5.074, 21.791], [2.913, 7.322, 19.369], [8.124, 6.195, 22.07], [6.467, 9.044, 17.619], [4.624, 4.758, 23.606], [0.648, 3.6, 19.108], [2.873, 8.852, 23.18], [1.369, 1.216, 19.993], [6.458, 2.37, 12.344], [1.119, 2.311, 23.562], [4.705, 8.264, 15.107], [9.027, 10.308, 15.857], [6.148, 0.089, 15.038], [6.375, 7.607, 21.591], [4.724, 6.418, 19.962], [2.87, 1.882, 18.004], [9.096, 2.377, 17.652], [7.741, 3.275, 15.612], [4.246, 8.977, 19.521], [4.627, 7.561, 23.543], [6.243, 1.364, 17.68], [9.915, 1.837, 19.398], [2.873, 10.329, 21.796], [4.599, 4.537, 16.269], [4.513, 1.104, 19.979], [4.624, 6.193, 22.07], [2.929, 10.494, 19.103], [10.298, 8.991, 14.818], [9.566, 1.92, 15.049], [2.83, 9.878, 17.162], [2.733, 4.984, 18.572], [5.373, 2.557, 15.75], [0.618, 0.009, 16.888], [2.017, 4.188, 13.687], [2.436, 1.956, 15.917], [4.29, 5.745, 14.536], [1.582, 8.974, 19.521], [6.859, 3.852, 18.165], [1.929, 6.911, 13.399]]}, "structure_after_r2SCAN": {"cell_angstrom": [10.5, 10.5, 29.0], "elements": "O O Si O Si O Si O O O O Si O Si O O Si O O O O O O Si O O O O Si O O O Si Si Si O O Si O O Si O Si O O Si Si O O Si O Si Si O Si Si O O O O O O O O O O O Si O O Si Si Hf O O Hf O Hf Hf O O O O O O Hf O Hf O O O O O Hf Hf O Hf Hf O O Hf Hf O O Hf Hf Hf O O Hf O Hf O O O O O O Hf Hf O O O Hf O Hf O O O O O O O O O O O O Hf O O O Hf Hf Ag Ag O O Ag Ag Ag Ag Ag O O Ag", "tags": "111000110001001010101111110011110111101001001100010100001011100110110101222222112212222211212222122111211211212111222212121211211121111121121121111111111111", "positions_angstrom": [[4.84, 2.973, 9.303], [5.897, 5.203, 10.329], [0.67, 6.095, 10.909], [10.055, 2.446, 9.182], [4.059, 4.326, 6.232], [10.076, 6.903, 8.023], [6.008, 5.667, 11.881], [8.584, 8.983, 12.174], [9.13, 8.247, 6.145], [6.52, 6.773, 7.986], [8.006, 0.011, 6.077], [4.981, 8.307, 11.648], [5.602, 4.932, 6.166], [1.937, 6.441, 5.924], [1.267, 7.294, 9.962], [5.473, 0.71, 6.814], [8.204, 6.181, 18.526], [7.048, 4.171, 8.218], [7.356, 6.558, 12.117], [9.766, 10.467, 7.93], [8.979, 0.382, 10.391], [5.662, 8.18, 10.193], [3.717, 9.319, 11.455], [3.654, 0.253, 12.259], [7.047, 2.886, 10.618], [9.904, 6.767, 11.682], [3.003, 5.303, 5.386], [2.064, 6.485, 7.549], [8.895, 0.069, 11.974], [5.94, 4.335, 12.807], [2.11, 3.172, 9.597], [9.477, 7.231, 18.297], [3.913, 1.186, 6.658], [8.496, 7.52, 11.461], [6.22, 3.8, 9.564], [5.795, 9.026, 12.87], [1.802, 5.54, 11.895], [9.46, 9.825, 6.44], [4.848, 1.324, 11.949], [7.665, 1.368, 8.271], [1.809, 9.397, 6.181], [8.158, 7.724, 9.884], [6.841, 5.403, 7.163], [6.835, 9.361, 8.19], [10.331, 0.369, 12.688], [0.57, 3.286, 10.104], [6.793, 7.977, 9.045], [0.389, 10.054, 5.656], [3.007, 0.001, 5.948], [5.096, 9.526, 14.285], [3.948, 2.685, 5.939], [3.37, 2.99, 8.63], [1.074, 7.456, 8.384], [0.328, 6.162, 5.619], [9.141, 1.09, 8.946], [9.542, 6.713, 6.497], [1.202, 2.184, 14.086], [3.537, 4.511, 7.712], [3.771, 10.411, 13.842], [8.931, 5.025, 17.526], [0.131, 4.835, 10.031], [3.166, 1.264, 8.104], [1.465, 8.93, 7.744], [0.434, 2.743, 11.628], [4.768, 6.738, 12.152], [2.218, 7.992, 5.419], [7.831, 1.064, 12.686], [8.024, 3.625, 17.162], [8.254, 5.712, 6.383], [2.257, 0.946, 11.921], [6.946, 0.243, 7.32], [0.94, 1.556, 12.619], [9.779, 8.925, 23.221], [2.775, 2.428, 21.653], [8.024, 4.832, 23.648], [8.028, 1.018, 22.133], [9.773, 2.43, 21.65], [4.526, 1.018, 22.136], [6.018, 8.153, 19.38], [7.925, 1.559, 20.045], [2.776, 7.676, 21.636], [1.027, 10.07, 23.653], [7.858, 8.792, 19.888], [8.03, 10.074, 23.654], [9.777, 5.149, 21.834], [6.278, 8.927, 23.225], [6.276, 10.403, 21.844], [1.029, 6.264, 22.116], [6.681, 6.548, 18.1], [1.677, 8.236, 14.826], [4.524, 10.074, 23.659], [9.771, 10.491, 18.82], [9.782, 7.676, 21.634], [2.778, 3.681, 23.234], [6.276, 3.685, 23.229], [8.025, 2.388, 23.605], [4.886, 5.261, 18.124], [9.775, 3.682, 23.232], [9.778, 10.403, 21.838], [1.589, 7.098, 17.485], [7.141, 10.53, 16.718], [0.602, 5.581, 18.357], [4.528, 2.386, 23.61], [4.582, 3.74, 19.489], [6.067, 2.313, 19.462], [1.027, 1.017, 22.132], [2.586, 3.163, 19.564], [0.962, 6.491, 20.029], [1.027, 7.628, 23.592], [9.794, 8.696, 19.708], [1.027, 4.826, 23.65], [2.936, 8.178, 16.35], [8.171, 5.864, 20.064], [4.106, 7.17, 17.708], [6.277, 5.15, 21.828], [8.03, 7.634, 23.587], [6.272, 2.429, 21.649], [2.779, 5.146, 21.836], [2.816, 7.4, 19.425], [8.028, 6.267, 22.114], [6.383, 9.1, 17.668], [4.528, 4.83, 23.65], [0.554, 3.665, 19.148], [2.777, 8.925, 23.224], [1.284, 1.289, 20.031], [6.414, 2.379, 12.364], [1.023, 2.383, 23.606], [4.602, 8.254, 15.121], [8.92, 10.346, 15.88], [6.045, 0.079, 15.047], [6.279, 7.679, 21.635], [4.633, 6.484, 20.001], [2.785, 1.952, 18.034], [9.009, 2.443, 17.681], [7.653, 3.339, 15.638], [4.156, 9.047, 19.576], [4.53, 7.633, 23.587], [6.158, 1.418, 17.703], [9.816, 1.907, 19.438], [2.777, 10.401, 21.84], [4.522, 4.617, 16.304], [4.412, 1.187, 20.016], [4.527, 6.265, 22.115], [2.839, 10.559, 19.148], [10.255, 9.021, 14.966], [9.494, 1.969, 15.111], [2.755, 9.912, 17.214], [2.638, 5.049, 18.621], [5.261, 2.603, 15.834], [0.538, 0.094, 16.968], [2.14, 4.189, 13.723], [2.325, 2.027, 15.968], [4.282, 5.863, 14.592], [1.488, 9.045, 19.556], [6.758, 3.901, 18.191], [1.87, 6.906, 13.398]]}, "run_times": ["melt and quench of 2 cells with the learned potential PET-MAD, 64 runs (156 atoms): 2,082 to 5,046 s each on 4 vCPUs (AMD EPYC, Intel Xeon).", "r²SCAN relaxation, 124 runs (156 atoms): 103 to 966 s each on 16 vCPUs (AMD EPYC, Intel Xeon).", "HSE06 single point, 4 runs (156 atoms): 426 to 676 s each on 16 vCPUs (AMD EPYC, Intel Xeon)."]}